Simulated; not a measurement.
{"material": "amorphous Al₀.₈Sc₀.₂O₁.₅ on 4H-SiC", "family": "amorphous insulators on GaN and silicon carbide", "design": {"channel": "4H-SiC", "host": "Al", "guest": "Sc", "share": 0.2, "nitrogen": 0}, "what": "one periodic stack of amorphous Al₀.₈Sc₀.₂O₁.₅ and 4H-SiC(0001), with two interfaces", "formula": "Al35Sc9C120H24O78Si120", "method": "Quenched from the melt with the learned potential PET-MAD, and partly relaxed in r²SCAN with the channel's inner planes held. The barriers use this stack's line-up, HSE06 edges for the channel, and dielectric-dependent PBE0 edges for the vibrating glass. The channel is two mirrored halves, whose backs are capped with hydrogen and face each other across a gap.", "check_against_measurements": {"summary": "Barriers for holes were compared with 18 photoemission values from three groups, mostly of simple oxides on GaN. A change of insulator within one group's values was 0.63 eV off, against 1.03 eV for predicting no change, but among the metal oxides alone it was hardly better than predicting no change. Barriers for electrons failed the same check (1.6 eV off, no better than no change), and oxynitrides, the interface's own dipole and the other properties are unchecked.", "properties": {"barrier for holes": {"bar": "missed, with an error in a change of 0.63 eV, where 0.5 was allowed and predicting no change gives 1.03", "least_change_taken_as_resolved": "0.65 eV"}}, "failed": {"barrier for electrons": "an error in a change of 1.63 eV, against a bar of 0.50 and 1.60 for predicting no change"}}, "caveats": ["The hybrid's gaps of these glasses can miss those of real films by about 2 eV either way. Silica's is 9.9 eV against a measured 8.9 (Afanas'ev and Stesmans, 2000), and MgO's barriers on GaN are 2.3 eV for holes and 0.1 for electrons, against a measured 1.2 and 2.8 (Supardan and colleagues, 2019)."], "caution": "Some of these results are doubtful; see the notes after them.", "against_photoemission": "This very pair wasn't compared. In the check's Al₂O₃ on 4H-SiC, the insulator's conduction edge over the channel's valence edge is 0.82 eV below one group's measured value, and the barrier for holes is 0.71 eV above one group's measured value. This design may miss by another amount.", "quench_ps": 13.8, "barriers_ev": {"electrons": 1.248, "holes": 2.596}, "r2scan_gap_at_one_k_point_ev": 3.13, "largest_force_left_ev_angstrom": 0.032, "structure_from_learned_potential": {"lattice_angstrom": [[9.228, 5.328, 0.0], [-9.228, 5.328, 0.0], [0.0, 0.0, 43.861]], "sites_fractional": [["Si", 0.0008, 0.5063, 0.6254], ["Si", 0.1722, 0.8385, 0.6242], ["Si", 0.0038, 0.0081, 0.626], ["Si", 0.1721, 0.3376, 0.6241], ["Si", 0.3389, 0.673, 0.6247], ["Si", 0.3383, 0.1737, 0.6238], ["Si", 0.5027, 0.5048, 0.6248], ["Si", 0.6695, 0.8382, 0.6269], ["Si", 0.5044, 0.0048, 0.6237], ["Si", 0.6716, 0.3395, 0.6237], ["Si", 0.8435, 0.6772, 0.6269], ["Si", 0.8367, 0.174, 0.6253], ["C", 0.1696, 0.6693, 0.6106], ["C", 0.338, 0.0057, 0.6103], ["C", 0.17, 0.1705, 0.6101], ["C", 0.3366, 0.5051, 0.6103], ["C", 0.5052, 0.8384, 0.6104], ["C", 0.5045, 0.3398, 0.61], ["C", 0.6722, 0.6728, 0.6125], ["C", 0.8345, 0.0046, 0.6117], ["C", 0.6705, 0.1713, 0.61], ["C", 0.8365, 0.5077, 0.6106], ["C", 0.0057, 0.8416, 0.611], ["C", 0.0037, 0.3392, 0.6114], ["Si", 0.1668, 0.6665, 0.5675], ["Si", 0.3338, 0.0008, 0.5672], ["Si", 0.1668, 0.1666, 0.5673], ["Si", 0.3336, 0.5008, 0.5673], ["Si", 0.5013, 0.8342, 0.5674], ["Si", 0.5007, 0.3346, 0.5671], ["Si", 0.6679, 0.6679, 0.5682], ["Si", 0.8329, 0.0003, 0.568], ["Si", 0.6674, 0.167, 0.5672], ["Si", 0.8337, 0.5018, 0.5676], ["Si", 0.0007, 0.8347, 0.5678], ["Si", 0.0005, 0.3344, 0.5677], ["C", 0.1667, 0.5, 0.5532], ["C", 0.3333, 0.8333, 0.5532], ["C", 0.1667, 1.0, 0.5532], ["C", 0.3333, 0.3333, 0.5532], ["C", 0.5, 0.6667, 0.5532], ["C", 0.5, 0.1667, 0.5532], ["C", 0.6667, 0.5, 0.5532], ["C", 0.8333, 0.8333, 0.5532], ["C", 0.6667, 1.0, 0.5532], ["C", 0.8333, 0.3333, 0.5532], ["C", 0.0, 0.6667, 0.5532], ["C", 0.0, 0.1667, 0.5532], ["Si", 0.1667, 0.5, 0.51], ["Si", 0.3333, 0.8333, 0.51], ["Si", 0.1667, 1.0, 0.51], ["Si", 0.3333, 0.3333, 0.51], ["Si", 0.5, 0.6667, 0.51], ["Si", 0.5, 0.1667, 0.51], ["Si", 0.6667, 0.5, 0.51], ["Si", 0.8333, 0.8333, 0.51], ["Si", 0.6667, 1.0, 0.51], ["Si", 0.8333, 0.3333, 0.51], ["Si", 0.0, 0.6667, 0.51], ["Si", 0.0, 0.1667, 0.51], ["C", 0.1667, 0.6667, 0.4956], ["C", 0.3333, 0.0, 0.4956], ["C", 0.1667, 0.1667, 0.4956], ["C", 0.3333, 0.5, 0.4956], ["C", 0.5, 0.8333, 0.4956], ["C", 0.5, 0.3333, 0.4956], ["C", 0.6667, 0.6667, 0.4956], ["C", 0.8333, 0.0, 0.4956], ["C", 0.6667, 0.1667, 0.4956], ["C", 0.8333, 0.5, 0.4956], ["C", 0.0, 0.8333, 0.4956], ["C", 0.0, 0.3333, 0.4956], ["Si", 0.1667, 0.6667, 0.4526], ["Si", 0.3333, 0.0, 0.4526], ["Si", 0.1667, 0.1667, 0.4526], ["Si", 0.3333, 0.5, 0.4526], ["Si", 0.5, 0.8333, 0.4526], ["Si", 0.5, 0.3333, 0.4526], ["Si", 0.6667, 0.6667, 0.4526], ["Si", 0.8333, 0.0, 0.4526], ["Si", 0.6667, 0.1667, 0.4526], ["Si", 0.8333, 0.5, 0.4526], ["Si", 0.0, 0.8333, 0.4526], ["Si", 0.0, 0.3333, 0.4526], ["C", 1.0, 0.5, 0.4383], ["C", 0.1667, 0.8333, 0.4383], ["C", 0.0, 0.0, 0.4383], ["C", 0.1667, 0.3333, 0.4383], ["C", 0.3333, 0.6667, 0.4383], ["C", 0.3333, 0.1667, 0.4383], ["C", 0.5, 0.5, 0.4383], ["C", 0.6667, 0.8333, 0.4383], ["C", 0.5, 1.0, 0.4383], ["C", 0.6667, 0.3333, 0.4383], ["C", 0.8333, 0.6667, 0.4383], ["C", 0.8333, 0.1667, 0.4383], ["Si", 1.0, 0.5, 0.3952], ["Si", 0.1667, 0.8333, 0.3952], ["Si", 0.0, 0.0, 0.3952], ["Si", 0.1667, 0.3333, 0.3952], ["Si", 0.3333, 0.6667, 0.3952], ["Si", 0.3333, 0.1667, 0.3952], ["Si", 0.5, 0.5, 0.3952], ["Si", 0.6667, 0.8333, 0.3952], ["Si", 0.5, 1.0, 0.3952], ["Si", 0.6667, 0.3333, 0.3952], ["Si", 0.8333, 0.6667, 0.3952], ["Si", 0.8333, 0.1667, 0.3952], ["C", 0.1667, 0.6667, 0.3808], ["C", 0.3333, 0.0, 0.3808], ["C", 0.1667, 0.1667, 0.3808], ["C", 0.3333, 0.5, 0.3808], ["C", 0.5, 0.8333, 0.3808], ["C", 0.5, 0.3333, 0.3808], ["C", 0.6667, 0.6667, 0.3808], ["C", 0.8333, 0.0, 0.3808], ["C", 0.6667, 0.1667, 0.3808], ["C", 0.8333, 0.5, 0.3808], ["C", 0.0, 0.8333, 0.3808], ["C", 0.0, 0.3333, 0.3808], ["H", 0.1667, 0.6667, 0.3564], ["H", 0.3333, 0.0, 0.3564], ["H", 0.1667, 0.1667, 0.3564], ["H", 0.3333, 0.5, 0.3564], ["H", 0.5, 0.8333, 0.3564], ["H", 0.5, 0.3333, 0.3564], ["H", 0.6667, 0.6667, 0.3564], ["H", 0.8333, 0.0, 0.3564], ["H", 0.6667, 0.1667, 0.3564], ["H", 0.8333, 0.5, 0.3564], ["H", 0.0, 0.8333, 0.3564], ["H", 0.0, 0.3333, 0.3564], ["Si", 1.0, 0.4959, 0.9979], ["Si", 0.1622, 0.8282, 0.0029], ["Si", 0.9989, 0.9971, 0.0021], ["Si", 0.1619, 0.3333, 0.0002], ["Si", 0.3282, 0.6646, 0.0014], ["Si", 0.3316, 0.1693, 0.9998], ["Si", 0.4969, 0.505, 0.999], ["Si", 0.6618, 0.8323, 0.999], ["Si", 0.4908, 0.9946, 0.9999], ["Si", 0.6598, 0.3277, 0.9988], ["Si", 0.828, 0.6639, 0.0011], ["Si", 0.8252, 0.1615, 0.998], ["C", 0.1626, 0.6631, 0.0153], ["C", 0.3284, 0.0008, 0.0142], ["C", 0.165, 0.1674, 0.0139], ["C", 0.3278, 0.4978, 0.0146], ["C", 0.496, 0.8316, 0.0146], ["C", 0.4965, 0.3351, 0.0134], ["C", 0.6633, 0.6674, 0.0145], ["C", 0.8309, 0.9976, 0.0132], ["C", 0.66, 0.1616, 0.0138], ["C", 0.8306, 0.4953, 0.0125], ["C", 0.9974, 0.8312, 0.0158], ["C", 0.9939, 0.328, 0.0135], ["Si", 0.1657, 0.6655, 0.0579], ["Si", 0.3331, 0.0008, 0.0576], ["Si", 0.1668, 0.1674, 0.0576], ["Si", 0.3324, 0.4996, 0.0575], ["Si", 0.4996, 0.8332, 0.0575], ["Si", 0.4996, 0.3339, 0.057], ["Si", 0.6658, 0.6669, 0.0573], ["Si", 0.8324, 0.9995, 0.057], ["Si", 0.6658, 0.1658, 0.0569], ["Si", 0.833, 0.4986, 0.0565], ["Si", 0.9993, 0.8329, 0.0583], ["Si", 0.9986, 0.3324, 0.0569], ["C", 0.1667, 0.5, 0.0716], ["C", 0.3333, 0.8333, 0.0716], ["C", 0.1667, 1.0, 0.0716], ["C", 0.3333, 0.3333, 0.0716], ["C", 0.5, 0.6667, 0.0716], ["C", 0.5, 0.1667, 0.0716], ["C", 0.6667, 0.5, 0.0716], ["C", 0.8333, 0.8333, 0.0716], ["C", 0.6667, 1.0, 0.0716], ["C", 0.8333, 0.3333, 0.0716], ["C", 0.0, 0.6667, 0.0716], ["C", 0.0, 0.1667, 0.0716], ["Si", 0.1667, 0.5, 0.1148], ["Si", 0.3333, 0.8333, 0.1148], ["Si", 0.1667, 1.0, 0.1148], ["Si", 0.3333, 0.3333, 0.1148], ["Si", 0.5, 0.6667, 0.1148], ["Si", 0.5, 0.1667, 0.1148], ["Si", 0.6667, 0.5, 0.1148], ["Si", 0.8333, 0.8333, 0.1148], ["Si", 0.6667, 1.0, 0.1148], ["Si", 0.8333, 0.3333, 0.1148], ["Si", 0.0, 0.6667, 0.1148], ["Si", 0.0, 0.1667, 0.1148], ["C", 0.1667, 0.6667, 0.1292], ["C", 0.3333, 0.0, 0.1292], ["C", 0.1667, 0.1667, 0.1292], ["C", 0.3333, 0.5, 0.1292], ["C", 0.5, 0.8333, 0.1292], ["C", 0.5, 0.3333, 0.1292], ["C", 0.6667, 0.6667, 0.1292], ["C", 0.8333, 0.0, 0.1292], ["C", 0.6667, 0.1667, 0.1292], ["C", 0.8333, 0.5, 0.1292], ["C", 0.0, 0.8333, 0.1292], ["C", 0.0, 0.3333, 0.1292], ["Si", 0.1667, 0.6667, 0.1722], ["Si", 0.3333, 0.0, 0.1722], ["Si", 0.1667, 0.1667, 0.1722], ["Si", 0.3333, 0.5, 0.1722], ["Si", 0.5, 0.8333, 0.1722], ["Si", 0.5, 0.3333, 0.1722], ["Si", 0.6667, 0.6667, 0.1722], ["Si", 0.8333, 0.0, 0.1722], ["Si", 0.6667, 0.1667, 0.1722], ["Si", 0.8333, 0.5, 0.1722], ["Si", 0.0, 0.8333, 0.1722], ["Si", 0.0, 0.3333, 0.1722], ["C", 1.0, 0.5, 0.1864], ["C", 0.1667, 0.8333, 0.1864], ["C", 0.0, 0.0, 0.1864], ["C", 0.1667, 0.3333, 0.1864], ["C", 0.3333, 0.6667, 0.1864], ["C", 0.3333, 0.1667, 0.1864], ["C", 0.5, 0.5, 0.1864], ["C", 0.6667, 0.8333, 0.1864], ["C", 0.5, 1.0, 0.1864], ["C", 0.6667, 0.3333, 0.1864], ["C", 0.8333, 0.6667, 0.1864], ["C", 0.8333, 0.1667, 0.1864], ["Si", 1.0, 0.5, 0.2296], ["Si", 0.1667, 0.8333, 0.2296], ["Si", 0.0, 0.0, 0.2296], ["Si", 0.1667, 0.3333, 0.2296], ["Si", 0.3333, 0.6667, 0.2296], ["Si", 0.3333, 0.1667, 0.2296], ["Si", 0.5, 0.5, 0.2296], ["Si", 0.6667, 0.8333, 0.2296], ["Si", 0.5, 1.0, 0.2296], ["Si", 0.6667, 0.3333, 0.2296], ["Si", 0.8333, 0.6667, 0.2296], ["Si", 0.8333, 0.1667, 0.2296], ["C", 0.1667, 0.6667, 0.244], ["C", 0.3333, 0.0, 0.244], ["C", 0.1667, 0.1667, 0.244], ["C", 0.3333, 0.5, 0.244], ["C", 0.5, 0.8333, 0.244], ["C", 0.5, 0.3333, 0.244], ["C", 0.6667, 0.6667, 0.244], ["C", 0.8333, 0.0, 0.244], ["C", 0.6667, 0.1667, 0.244], ["C", 0.8333, 0.5, 0.244], ["C", 0.0, 0.8333, 0.244], ["C", 0.0, 0.3333, 0.244], ["H", 0.1667, 0.6667, 0.2684], ["H", 0.3333, 0.0, 0.2684], ["H", 0.1667, 0.1667, 0.2684], ["H", 0.3333, 0.5, 0.2684], ["H", 0.5, 0.8333, 0.2684], ["H", 0.5, 0.3333, 0.2684], ["H", 0.6667, 0.6667, 0.2684], ["H", 0.8333, 0.0, 0.2684], ["H", 0.6667, 0.1667, 0.2684], ["H", 0.8333, 0.5, 0.2684], ["H", 0.0, 0.8333, 0.2684], ["H", 0.0, 0.3333, 0.2684], ["O", 0.8429, 0.1882, 0.6632], ["Sc", 0.2937, 0.2882, 0.7669], ["O", 0.5065, 0.4664, 0.7579], ["Al", 0.8421, 0.3669, 0.6894], ["O", 0.3393, 0.5364, 0.9149], ["O", 0.2767, 0.0714, 0.8618], ["Sc", 0.8707, 0.854, 0.7894], ["Al", 0.1545, 0.1661, 0.9452], ["O", 0.3036, 0.1168, 0.7547], ["Al", 0.5089, 0.1884, 0.6826], ["Sc", 0.8605, 0.8449, 0.6992], ["O", 0.6431, 0.8347, 0.9616], ["Al", 0.7898, 0.6356, 0.8326], ["Al", 0.1928, 0.5491, 0.7896], ["O", 0.1621, 0.3249, 0.9612], ["O", 0.5749, 0.9075, 0.8247], ["O", 0.7948, 0.3385, 0.8723], ["Al", 0.5008, 0.6779, 0.9409], ["Sc", 0.5145, 0.1419, 0.746], ["Al", 0.8237, 0.4078, 0.7824], ["O", 0.3587, 0.1934, 0.6611], ["O", 0.5684, 0.7807, 0.7674], ["O", 0.5323, 0.1243, 0.9096], ["Al", 0.1607, 0.4863, 0.9367], ["O", 0.0114, 0.5327, 0.7852], ["Al", 0.5371, 0.6117, 0.7811], ["O", 0.5024, 0.3502, 0.9087], ["O", 0.3683, 0.5506, 0.7992], ["O", 0.6632, 0.833, 0.6657], ["Sc", 0.6488, 0.0191, 0.9317], ["O", 0.4693, 0.9533, 0.7678], ["Al", 0.4604, 0.4857, 0.8963], ["O", 0.9622, 0.1562, 0.851], ["Al", 0.2981, 0.4486, 0.8334], ["O", 0.8431, 0.6871, 0.9649], ["O", 0.8749, 0.7033, 0.6639], ["O", 0.7363, 0.0756, 0.7537], ["O", 0.175, 0.6821, 0.7043], ["O", 0.3399, 0.5031, 0.7058], ["O", 0.0913, 0.1339, 0.9071], ["O", 0.6733, 0.5427, 0.8643], ["O", 0.8394, 0.5183, 0.7098], ["O", 0.497, 0.3254, 0.7072], ["O", 0.549, 0.2555, 0.8497], ["O", 0.6077, 0.6611, 0.9084], ["Sc", 0.7667, 0.9572, 0.852], ["Al", 0.3321, 0.835, 0.6846], ["Al", 0.3933, 0.7865, 0.8343], ["O", 0.9978, 0.0248, 0.6629], ["Sc", 0.9705, 0.5188, 0.8926], ["O", 0.8034, 0.1427, 0.9614], ["Al", 0.4226, 0.7863, 0.7487], ["O", 0.0276, 0.4925, 0.9618], ["Al", 0.0123, 0.6816, 0.6887], ["O", 0.3244, 0.1778, 0.9598], ["O", 0.4601, 0.9766, 0.9626], ["O", 0.2617, 0.6099, 0.752], ["O", 0.9802, 0.5098, 0.6626], ["O", 0.0071, 0.6315, 0.855], ["O", 0.3611, 0.6938, 0.6618], ["O", 0.5015, 0.0067, 0.6619], ["Al", 0.7751, 0.6788, 0.8956], ["Al", 0.6613, 0.3862, 0.8857], ["O", 0.8997, 0.9165, 0.7486], ["O", 0.3668, 0.0204, 0.7065], ["Al", 0.6471, 0.4796, 0.7263], ["O", 0.6339, 0.305, 0.9625], ["O", 0.2412, 0.7187, 0.8102], ["O", 0.0376, 0.3692, 0.9062], ["O", 0.1866, 0.1918, 0.7093], ["Al", 0.9679, 0.1947, 0.8913], ["O", 0.4621, 0.8174, 0.919], ["Al", 0.1849, 0.5249, 0.7143], ["O", 0.6599, 0.6559, 0.711], ["Al", 0.9676, 0.2199, 0.8111], ["O", 0.1789, 0.325, 0.6614], ["O", 0.8029, 0.5304, 0.9089], ["O", 0.6723, 0.3266, 0.6609], ["Sc", 0.6783, 0.0215, 0.6962], ["O", 0.1835, 0.8297, 0.661], ["O", 0.4933, 0.5293, 0.9629], ["Al", 0.3793, 0.014, 0.8852], ["O", 0.3113, 0.2839, 0.8122], ["O", 0.1532, 0.8174, 0.9648], ["O", 0.8279, 0.0094, 0.8048], ["O", 0.9462, 0.8141, 0.9119], ["O", 0.027, 0.9975, 0.9637], ["Al", 0.2077, 0.0321, 0.7185], ["O", 0.3231, 0.6643, 0.9636], ["Al", 0.6389, 0.9607, 0.7851], ["Al", 0.3447, 0.3444, 0.6871], ["O", 0.2439, 0.9366, 0.9136], ["O", 0.3583, 0.6255, 0.8553], ["O", 0.6593, 0.1931, 0.7065], ["O", 0.0162, 0.3578, 0.7071], ["O", 0.4789, 0.8242, 0.7097], ["O", 0.1822, 0.6538, 0.9142], ["O", 0.3684, 0.8603, 0.8679], ["Al", 0.2985, 0.8251, 0.9393], ["O", 0.0521, 0.8571, 0.7097], ["O", 0.8468, 0.8196, 0.8602], ["O", 0.0487, 0.2158, 0.7729], ["O", 0.8095, 0.2566, 0.8072], ["O", 0.88, 0.0605, 0.708], ["Al", 0.0544, 0.6632, 0.8167], ["O", 0.6801, 0.352, 0.7567], ["O", 0.1206, 0.4024, 0.8192], ["O", 0.3602, 0.3833, 0.8641], ["O", 0.7705, 0.4715, 0.815], ["O", 0.9651, 0.7599, 0.8099], ["O", 0.4865, 0.5041, 0.6621], ["Al", 0.0297, 0.1973, 0.686], ["Al", 0.507, 0.6575, 0.6883], ["Al", 0.3389, 0.694, 0.8911], ["O", 0.7831, 0.0466, 0.8953], ["Al", 0.4921, 0.226, 0.9371], ["O", 0.6895, 0.6787, 0.8054], ["Al", 0.3785, 0.2436, 0.8449], ["Al", 0.999, 0.8221, 0.9491], ["Sc", 0.079, 0.9583, 0.8828], ["Al", 0.7266, 0.3116, 0.8357], ["Al", 0.9055, 0.0883, 0.7485]]}, "structure_after_r2scan": {"lattice_angstrom": [[9.228, 5.328, 0.0], [-9.228, 5.328, 0.0], [0.0, 0.0, 43.861]], "sites_fractional": [["Si", 0.9987, 0.5038, 0.6259], ["Si", 0.1723, 0.8365, 0.6237], ["Si", 0.0027, 0.0056, 0.6258], ["Si", 0.1708, 0.3352, 0.624], ["Si", 0.3383, 0.671, 0.6244], ["Si", 0.3374, 0.1713, 0.6236], ["Si", 0.5015, 0.5025, 0.6244], ["Si", 0.6689, 0.8368, 0.626], ["Si", 0.5039, 0.0026, 0.6234], ["Si", 0.6704, 0.3366, 0.6239], ["Si", 0.8428, 0.6748, 0.6268], ["Si", 0.8363, 0.1708, 0.6249], ["C", 0.1683, 0.6668, 0.6107], ["C", 0.3374, 0.0037, 0.6102], ["C", 0.1694, 0.1687, 0.61], ["C", 0.3354, 0.5031, 0.6102], ["C", 0.5042, 0.8366, 0.61], ["C", 0.5041, 0.3377, 0.61], ["C", 0.6717, 0.6707, 0.6124], ["C", 0.8344, 0.0026, 0.6111], ["C", 0.6701, 0.1693, 0.61], ["C", 0.8353, 0.5051, 0.6108], ["C", 0.0055, 0.8396, 0.611], ["C", 0.003, 0.3378, 0.6116], ["Si", 0.1665, 0.6657, 0.5676], ["Si", 0.3338, 0.0006, 0.5672], ["Si", 0.1668, 0.1664, 0.5673], ["Si", 0.3332, 0.5004, 0.5673], ["Si", 0.5011, 0.834, 0.5672], ["Si", 0.5009, 0.3344, 0.5672], ["Si", 0.668, 0.6674, 0.5682], ["Si", 0.8329, 0.0001, 0.5678], ["Si", 0.6673, 0.1667, 0.5672], ["Si", 0.8335, 0.5013, 0.5677], ["Si", 0.0008, 0.8346, 0.5678], ["Si", 0.0005, 0.3344, 0.5678], ["C", 0.1667, 0.5, 0.5532], ["C", 0.3333, 0.8333, 0.5532], ["C", 0.1667, 1.0, 0.5532], ["C", 0.3333, 0.3333, 0.5532], ["C", 0.5, 0.6667, 0.5532], ["C", 0.5, 0.1667, 0.5532], ["C", 0.6667, 0.5, 0.5532], ["C", 0.8333, 0.8333, 0.5532], ["C", 0.6667, 1.0, 0.5532], ["C", 0.8333, 0.3333, 0.5532], ["C", 0.0, 0.6667, 0.5532], ["C", 0.0, 0.1667, 0.5532], ["Si", 0.1667, 0.5, 0.51], ["Si", 0.3333, 0.8333, 0.51], ["Si", 0.1667, 1.0, 0.51], ["Si", 0.3333, 0.3333, 0.51], ["Si", 0.5, 0.6667, 0.51], ["Si", 0.5, 0.1667, 0.51], ["Si", 0.6667, 0.5, 0.51], ["Si", 0.8333, 0.8333, 0.51], ["Si", 0.6667, 1.0, 0.51], ["Si", 0.8333, 0.3333, 0.51], ["Si", 0.0, 0.6667, 0.51], ["Si", 0.0, 0.1667, 0.51], ["C", 0.1667, 0.6667, 0.4956], ["C", 0.3333, 0.0, 0.4956], ["C", 0.1667, 0.1667, 0.4956], ["C", 0.3333, 0.5, 0.4956], ["C", 0.5, 0.8333, 0.4956], ["C", 0.5, 0.3333, 0.4956], ["C", 0.6667, 0.6667, 0.4956], ["C", 0.8333, 0.0, 0.4956], ["C", 0.6667, 0.1667, 0.4956], ["C", 0.8333, 0.5, 0.4956], ["C", 0.0, 0.8333, 0.4956], ["C", 0.0, 0.3333, 0.4956], ["Si", 0.1667, 0.6667, 0.4526], ["Si", 0.3333, 0.0, 0.4526], ["Si", 0.1667, 0.1667, 0.4526], ["Si", 0.3333, 0.5, 0.4526], ["Si", 0.5, 0.8333, 0.4526], ["Si", 0.5, 0.3333, 0.4526], ["Si", 0.6667, 0.6667, 0.4526], ["Si", 0.8333, 0.0, 0.4526], ["Si", 0.6667, 0.1667, 0.4526], ["Si", 0.8333, 0.5, 0.4526], ["Si", 0.0, 0.8333, 0.4526], ["Si", 0.0, 0.3333, 0.4526], ["C", 1.0, 0.5, 0.4383], ["C", 0.1667, 0.8333, 0.4383], ["C", 0.0, 0.0, 0.4383], ["C", 0.1667, 0.3333, 0.4383], ["C", 0.3333, 0.6667, 0.4383], ["C", 0.3333, 0.1667, 0.4383], ["C", 0.5, 0.5, 0.4383], ["C", 0.6667, 0.8333, 0.4383], ["C", 0.5, 1.0, 0.4383], ["C", 0.6667, 0.3333, 0.4383], ["C", 0.8333, 0.6667, 0.4383], ["C", 0.8333, 0.1667, 0.4383], ["Si", 1.0, 0.5, 0.3952], ["Si", 0.1667, 0.8333, 0.3952], ["Si", 0.0, 0.0, 0.3952], ["Si", 0.1667, 0.3333, 0.3952], ["Si", 0.3333, 0.6667, 0.3952], ["Si", 0.3333, 0.1667, 0.3952], ["Si", 0.5, 0.5, 0.3952], ["Si", 0.6667, 0.8333, 0.3952], ["Si", 0.5, 1.0, 0.3952], ["Si", 0.6667, 0.3333, 0.3952], ["Si", 0.8333, 0.6667, 0.3952], ["Si", 0.8333, 0.1667, 0.3952], ["C", 0.1667, 0.6667, 0.3808], ["C", 0.3333, 0.0, 0.3808], ["C", 0.1667, 0.1667, 0.3808], ["C", 0.3333, 0.5, 0.3808], ["C", 0.5, 0.8333, 0.3808], ["C", 0.5, 0.3333, 0.3808], ["C", 0.6667, 0.6667, 0.3808], ["C", 0.8333, 0.0, 0.3808], ["C", 0.6667, 0.1667, 0.3808], ["C", 0.8333, 0.5, 0.3808], ["C", 0.0, 0.8333, 0.3808], ["C", 0.0, 0.3333, 0.3808], ["H", 0.1667, 0.6667, 0.3564], ["H", 0.3333, 0.0, 0.3564], ["H", 0.1667, 0.1667, 0.3564], ["H", 0.3333, 0.5, 0.3564], ["H", 0.5, 0.8333, 0.3564], ["H", 0.5, 0.3333, 0.3564], ["H", 0.6667, 0.6667, 0.3564], ["H", 0.8333, 0.0, 0.3564], ["H", 0.6667, 0.1667, 0.3564], ["H", 0.8333, 0.5, 0.3564], ["H", 0.0, 0.8333, 0.3564], ["H", 0.0, 0.3333, 0.3564], ["Si", 0.0008, 0.4936, 0.9976], ["Si", 0.1624, 0.8261, 0.0026], ["Si", 0.9986, 0.995, 0.0021], ["Si", 0.1626, 0.3306, 0.0005], ["Si", 0.3289, 0.6624, 0.0014], ["Si", 0.3324, 0.1664, 0.0001], ["Si", 0.4974, 0.5024, 0.9993], ["Si", 0.6622, 0.8298, 0.9992], ["Si", 0.4912, 0.9923, 0.9998], ["Si", 0.6602, 0.3258, 0.9987], ["Si", 0.8273, 0.6616, 0.0012], ["Si", 0.8252, 0.1594, 0.998], ["C", 0.1631, 0.6615, 0.0151], ["C", 0.3286, 0.9982, 0.0142], ["C", 0.1654, 0.1649, 0.014], ["C", 0.3282, 0.4958, 0.0146], ["C", 0.4965, 0.8298, 0.0146], ["C", 0.497, 0.3332, 0.0135], ["C", 0.6634, 0.6652, 0.0148], ["C", 0.8311, 0.9959, 0.0133], ["C", 0.6604, 0.16, 0.0138], ["C", 0.831, 0.4937, 0.0123], ["C", 0.9975, 0.8292, 0.0157], ["C", 0.9943, 0.326, 0.0135], ["Si", 0.1657, 0.6652, 0.0577], ["Si", 0.3331, 0.0003, 0.0575], ["Si", 0.1669, 0.1669, 0.0576], ["Si", 0.3323, 0.4993, 0.0575], ["Si", 0.4997, 0.8329, 0.0574], ["Si", 0.4996, 0.3336, 0.0569], ["Si", 0.6658, 0.6665, 0.0574], ["Si", 0.8325, 0.9991, 0.057], ["Si", 0.6657, 0.1653, 0.0568], ["Si", 0.833, 0.4982, 0.0564], ["Si", 0.9994, 0.8325, 0.0581], ["Si", 0.9985, 0.332, 0.0568], ["C", 0.1667, 0.5, 0.0716], ["C", 0.3333, 0.8333, 0.0716], ["C", 0.1667, 1.0, 0.0716], ["C", 0.3333, 0.3333, 0.0716], ["C", 0.5, 0.6667, 0.0716], ["C", 0.5, 0.1667, 0.0716], ["C", 0.6667, 0.5, 0.0716], ["C", 0.8333, 0.8333, 0.0716], ["C", 0.6667, 1.0, 0.0716], ["C", 0.8333, 0.3333, 0.0716], ["C", 0.0, 0.6667, 0.0716], ["C", 0.0, 0.1667, 0.0716], ["Si", 0.1667, 0.5, 0.1148], ["Si", 0.3333, 0.8333, 0.1148], ["Si", 0.1667, 1.0, 0.1148], ["Si", 0.3333, 0.3333, 0.1148], ["Si", 0.5, 0.6667, 0.1148], ["Si", 0.5, 0.1667, 0.1148], ["Si", 0.6667, 0.5, 0.1148], ["Si", 0.8333, 0.8333, 0.1148], ["Si", 0.6667, 1.0, 0.1148], ["Si", 0.8333, 0.3333, 0.1148], ["Si", 0.0, 0.6667, 0.1148], ["Si", 0.0, 0.1667, 0.1148], ["C", 0.1667, 0.6667, 0.1292], ["C", 0.3333, 0.0, 0.1292], ["C", 0.1667, 0.1667, 0.1292], ["C", 0.3333, 0.5, 0.1292], ["C", 0.5, 0.8333, 0.1292], ["C", 0.5, 0.3333, 0.1292], ["C", 0.6667, 0.6667, 0.1292], ["C", 0.8333, 0.0, 0.1292], ["C", 0.6667, 0.1667, 0.1292], ["C", 0.8333, 0.5, 0.1292], ["C", 0.0, 0.8333, 0.1292], ["C", 0.0, 0.3333, 0.1292], ["Si", 0.1667, 0.6667, 0.1722], ["Si", 0.3333, 0.0, 0.1722], ["Si", 0.1667, 0.1667, 0.1722], ["Si", 0.3333, 0.5, 0.1722], ["Si", 0.5, 0.8333, 0.1722], ["Si", 0.5, 0.3333, 0.1722], ["Si", 0.6667, 0.6667, 0.1722], ["Si", 0.8333, 0.0, 0.1722], ["Si", 0.6667, 0.1667, 0.1722], ["Si", 0.8333, 0.5, 0.1722], ["Si", 0.0, 0.8333, 0.1722], ["Si", 0.0, 0.3333, 0.1722], ["C", 1.0, 0.5, 0.1864], ["C", 0.1667, 0.8333, 0.1864], ["C", 0.0, 0.0, 0.1864], ["C", 0.1667, 0.3333, 0.1864], ["C", 0.3333, 0.6667, 0.1864], ["C", 0.3333, 0.1667, 0.1864], ["C", 0.5, 0.5, 0.1864], ["C", 0.6667, 0.8333, 0.1864], ["C", 0.5, 1.0, 0.1864], ["C", 0.6667, 0.3333, 0.1864], ["C", 0.8333, 0.6667, 0.1864], ["C", 0.8333, 0.1667, 0.1864], ["Si", 1.0, 0.5, 0.2296], ["Si", 0.1667, 0.8333, 0.2296], ["Si", 0.0, 0.0, 0.2296], ["Si", 0.1667, 0.3333, 0.2296], ["Si", 0.3333, 0.6667, 0.2296], ["Si", 0.3333, 0.1667, 0.2296], ["Si", 0.5, 0.5, 0.2296], ["Si", 0.6667, 0.8333, 0.2296], ["Si", 0.5, 1.0, 0.2296], ["Si", 0.6667, 0.3333, 0.2296], ["Si", 0.8333, 0.6667, 0.2296], ["Si", 0.8333, 0.1667, 0.2296], ["C", 0.1667, 0.6667, 0.244], ["C", 0.3333, 0.0, 0.244], ["C", 0.1667, 0.1667, 0.244], ["C", 0.3333, 0.5, 0.244], ["C", 0.5, 0.8333, 0.244], ["C", 0.5, 0.3333, 0.244], ["C", 0.6667, 0.6667, 0.244], ["C", 0.8333, 0.0, 0.244], ["C", 0.6667, 0.1667, 0.244], ["C", 0.8333, 0.5, 0.244], ["C", 0.0, 0.8333, 0.244], ["C", 0.0, 0.3333, 0.244], ["H", 0.1667, 0.6667, 0.2684], ["H", 0.3333, 0.0, 0.2684], ["H", 0.1667, 0.1667, 0.2684], ["H", 0.3333, 0.5, 0.2684], ["H", 0.5, 0.8333, 0.2684], ["H", 0.5, 0.3333, 0.2684], ["H", 0.6667, 0.6667, 0.2684], ["H", 0.8333, 0.0, 0.2684], ["H", 0.6667, 0.1667, 0.2684], ["H", 0.8333, 0.5, 0.2684], ["H", 0.0, 0.8333, 0.2684], ["H", 0.0, 0.3333, 0.2684], ["O", 0.8431, 0.1794, 0.6629], ["Sc", 0.3006, 0.2799, 0.7667], ["O", 0.523, 0.4646, 0.7562], ["Al", 0.8336, 0.3659, 0.6909], ["O", 0.3434, 0.5279, 0.9152], ["O", 0.2832, 0.0615, 0.8612], ["Sc", 0.8848, 0.8441, 0.7896], ["Al", 0.1589, 0.1625, 0.9457], ["O", 0.3044, 0.1073, 0.7542], ["Al", 0.506, 0.1839, 0.6831], ["Sc", 0.8627, 0.8431, 0.6987], ["O", 0.6451, 0.8305, 0.9617], ["Al", 0.7942, 0.6227, 0.8327], ["Al", 0.1984, 0.5357, 0.7899], ["O", 0.1652, 0.3209, 0.9616], ["O", 0.5822, 0.8926, 0.825], ["O", 0.7983, 0.3281, 0.8753], ["Al", 0.5057, 0.6725, 0.9407], ["Sc", 0.5201, 0.1239, 0.7481], ["Al", 0.8294, 0.3831, 0.7854], ["O", 0.3558, 0.1878, 0.6609], ["O", 0.5747, 0.7691, 0.7667], ["O", 0.5363, 0.1151, 0.9098], ["Al", 0.1658, 0.4795, 0.9373], ["O", 0.0159, 0.5139, 0.786], ["Al", 0.5477, 0.6031, 0.7808], ["O", 0.5054, 0.3411, 0.9094], ["O", 0.3779, 0.5395, 0.7986], ["O", 0.6613, 0.834, 0.6645], ["Sc", 0.6537, 0.0119, 0.9318], ["O", 0.4691, 0.934, 0.7694], ["Al", 0.4637, 0.4764, 0.8967], ["O", 0.976, 0.1414, 0.8519], ["Al", 0.3092, 0.4399, 0.8333], ["O", 0.84, 0.6843, 0.965], ["O", 0.8765, 0.6998, 0.6638], ["O", 0.7414, 0.067, 0.7562], ["O", 0.1763, 0.6787, 0.7044], ["O", 0.3367, 0.4984, 0.7053], ["O", 0.1004, 0.1264, 0.9077], ["O", 0.6781, 0.533, 0.8645], ["O", 0.8144, 0.5031, 0.7119], ["O", 0.4919, 0.324, 0.7058], ["O", 0.5565, 0.2445, 0.8508], ["O", 0.6111, 0.6531, 0.9082], ["Sc", 0.7748, 0.946, 0.8523], ["Al", 0.3353, 0.8344, 0.685], ["Al", 0.3992, 0.7747, 0.8343], ["O", 0.9946, 0.0196, 0.6628], ["Sc", 0.9741, 0.5089, 0.8948], ["O", 0.8046, 0.1397, 0.9614], ["Al", 0.4266, 0.7734, 0.7488], ["O", 0.0305, 0.4887, 0.9616], ["Al", 0.0264, 0.6911, 0.6863], ["O", 0.3259, 0.1713, 0.9601], ["O", 0.4608, 0.9727, 0.9624], ["O", 0.2633, 0.5992, 0.7521], ["O", 0.976, 0.5092, 0.6634], ["O", 0.0218, 0.6181, 0.8569], ["O", 0.3616, 0.6917, 0.6615], ["O", 0.5016, 0.003, 0.6616], ["Al", 0.78, 0.6723, 0.8954], ["Al", 0.6663, 0.3796, 0.887], ["O", 0.9027, 0.9064, 0.7484], ["O", 0.3653, 0.0133, 0.7058], ["Al", 0.6377, 0.4884, 0.7217], ["O", 0.6343, 0.3008, 0.9625], ["O", 0.2453, 0.7026, 0.8107], ["O", 0.0444, 0.359, 0.907], ["O", 0.1845, 0.1858, 0.709], ["Al", 0.9765, 0.1853, 0.8917], ["O", 0.4671, 0.8097, 0.9189], ["Al", 0.1818, 0.5187, 0.7147], ["O", 0.6549, 0.6599, 0.7083], ["Al", 0.9786, 0.2062, 0.8124], ["O", 0.175, 0.3197, 0.6614], ["O", 0.8069, 0.5265, 0.9097], ["O", 0.6703, 0.3213, 0.6612], ["Sc", 0.6794, 0.0172, 0.6939], ["O", 0.1843, 0.8254, 0.6607], ["O", 0.4954, 0.526, 0.9632], ["Al", 0.3872, 0.0057, 0.8845], ["O", 0.3256, 0.2761, 0.8115], ["O", 0.1524, 0.8137, 0.9644], ["O", 0.8389, 0.9949, 0.8057], ["O", 0.9504, 0.8096, 0.9121], ["O", 0.0275, 0.9949, 0.9638], ["Al", 0.21, 0.0289, 0.7183], ["O", 0.3244, 0.6607, 0.9635], ["Al", 0.6428, 0.9455, 0.7859], ["Al", 0.3396, 0.3391, 0.6863], ["O", 0.2493, 0.9279, 0.9126], ["O", 0.3663, 0.6152, 0.8555], ["O", 0.6577, 0.186, 0.7068], ["O", 0.0111, 0.3542, 0.7072], ["O", 0.4795, 0.8194, 0.7097], ["O", 0.1877, 0.6462, 0.9144], ["O", 0.3762, 0.8511, 0.8676], ["Al", 0.3, 0.817, 0.9394], ["O", 0.0549, 0.8545, 0.7087], ["O", 0.8521, 0.8074, 0.8603], ["O", 0.0553, 0.2032, 0.7732], ["O", 0.8238, 0.242, 0.8118], ["O", 0.8782, 0.0546, 0.7086], ["Al", 0.0578, 0.6442, 0.8181], ["O", 0.6713, 0.3001, 0.7649], ["O", 0.1318, 0.3889, 0.8193], ["O", 0.368, 0.3731, 0.864], ["O", 0.7858, 0.4598, 0.8175], ["O", 0.9725, 0.7452, 0.8112], ["O", 0.4825, 0.5007, 0.6615], ["Al", 0.0244, 0.192, 0.6858], ["Al", 0.4998, 0.6563, 0.6867], ["Al", 0.3431, 0.6848, 0.891], ["O", 0.7911, 0.0379, 0.8956], ["Al", 0.4929, 0.2141, 0.9375], ["O", 0.6999, 0.6673, 0.8046], ["Al", 0.3877, 0.2342, 0.8447], ["Al", 0.9965, 0.8179, 0.9496], ["Sc", 0.0887, 0.9513, 0.8833], ["Al", 0.7355, 0.298, 0.8384], ["Al", 0.9073, 0.0774, 0.7493]]}, "definitions": "The barrier for holes is the channel's valence edge less the insulator's, and that for electrons is the insulator's conduction edge less the channel's. By our own rule, the glass's valence edge passes over one filled level for every 20 anions, which in oxides usually puts it 0.2 to 0.7 eV under the highest, and with nitrogen can put it further. Its conduction edge passes over up to as many empty levels that are spread over fewer than ten atoms.", "notes_on_the_results": {"known_limit": "Against 12 measured cases on GaN and SiC, ten of this method's conduction edges were within about 0.8 eV, as often high as low. MgO's was about 3 eV too low, and that of an oxide of Al and Ti 1.5 eV too high. So a change in the barrier for electrons between insulators was no better than predicting none. "}, "run_times": ["r²SCAN and HSE06 on the channel's crystal (8 atoms): 8 s on 16 vCPUs (Intel Xeon).", "melt, quench and vibrations of the glass with PET-MAD, 6 runs (125 atoms): 2,991 to 3,122 s each on 4 vCPUs (AMD EPYC).", "r²SCAN relaxation of the glass in the DFT code, 6 runs (125 atoms): 108 to 453 s each on 16 vCPUs (AMD EPYC, Intel Xeon).", "levels of the glass in the DFT code, once with HSE06 and twice with dielectric-dependent PBE0, 6 runs (125 atoms): 178 to 411 s each on 16 vCPUs (AMD EPYC, Intel Xeon).", "melt and quench of the insulator on the channel with PET-MAD, 10 runs (290 atoms): 702 to 3,995 s each on 16 vCPUs (AMD EPYC, Intel Xeon).", "r²SCAN relaxation of the stack in the DFT code, 10 runs (386 atoms): 147 to 350 s each on 16 vCPUs (AMD EPYC, Intel Xeon)."]}